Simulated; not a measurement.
{"formula": "La2MgNiO6", "space_group": "R-3", "property": "point defect", "of": {"defect": "Mg vacancy"}, "method": {"name": "r²SCAN supercell at one k-point, searched from several starting structures in PBEsol, corrected for its size, and set against HSE06's band edges", "program": "VASP 6.6.1, with our DFT code for the band edges and the permittivity, and pydefect 0.10.1 for the correction"}, "notes": ["Charges from +2 to −2 were calculated, in a supercell of 80 atoms whose images lie 10.8 Å apart. There, at one mean-value k-point, away from Γ, VASP relaxed 29 defect structures with PBEsol, and then, with r²SCAN, the best at each charge that the defect held. A relaxation stops, often at its first step in the second functional, once it is predicted to gain under 4 meV more in the first or 8 meV in the second, and that gain is counted. One that runs out of steps may have up to 50 meV left. The size correction (after Kumagai and Oba) uses a static permittivity of 22 to 27 by axis.", "At a charge of 0 or above, the vacancy's holes can bond the anions around it in many ways. So further starting structures brought those anions together, or moved one towards the empty site. The most promising new structures, if any, were also relaxed in r²SCAN, and count where it finds them clearly lower. A still lower one isn't ruled out.", "Only the nearest neighbours are listed, so longer bonds may be left out. The host's Ni may turn high-spin beside a defect, which wasn't sought, so lower states may have been missed. In such a compound of Ni, HSE06's gap may be too wide as well as too narrow, and the levels' depths err with it. The edges' error also passes into the formation energies of charged states, and of those with a shallow or localised carrier.", "The remaining notes are on the crystal's structure and ground state.", "The gap in r²SCAN is typically 20 to 30% too narrow, by our tests."], "caution": "Some of these results are doubtful; see the notes after them.", "structure": {"cell": {"a": 5.474, "c": 13.174}, "sites": [["La", "6c", 0, 0, 0.2508], ["Mg", "3a", 0, 0, 0], ["Ni", "3b", 0, 0, 0.5], ["O", "18f", 0.0152, 0.4572, 0.2475]], "relaxed_in": "r²SCAN", "starting_structure": "a calculated one from the Materials Project"}, "values": {"host_band_gap_eV": 2.67, "stable_charges": null, "transition_levels": [{"charges": "-1/-2", "above_valence_band_eV": null, "below_conduction_band_eV": null}], "formation_energy_with_fermi_level_at_valence_band_top_eV": {"+2": 2.27, "-1": null, "-2": 4.77}, "formation_energy_with_fermi_level_in_mid_gap_eV": 2.09, "growth_for_these_energies": {"favours_the_defect": "most", "chemical_potentials_from_elements_at_0_K_eV": {"Mg": -4.96}, "in_equilibrium_with": ["O₂ gas at 1000 K and 1 bar", "solid LaNiO₃ from the Materials Project", "solid La₂O₃ from the Materials Project"]}, "opposite_growth": {"chemical_potentials_from_elements_at_0_K_eV": {"Mg": -4.62}, "in_equilibrium_with": ["solid MgO from the Materials Project", "solid LaNiO₃ from the Materials Project", "solid La₂O₃ from the Materials Project"], "adds_to_formation_energy_eV": 0.34}}, "ground_state": {"method": "r²SCAN", "program": "our DFT code", "energy_above_hull_meV_per_atom": 0, "magnetic_order": "none"}, "notes_on_the_results": {"notes": ["Aligned by the mean electrostatic potential, HSE06's valence-band top lies 0.65 eV below r²SCAN's, and its conduction-band bottom 0.47 eV above r²SCAN's, whose gap is 1.55 eV with the supercell's settings. Unless it is said below, a deep level stays put while those edges move, so its depth changes by that edge's shift.", "The level (−1/−2) isn't settled: at a charge of −1, the search for a trapped hole found only one that has at most a quarter of its orbital on any one atom, and whose depth this method can't give. Such a carrier can still be a small polaron that one atom shares with its neighbours. By r²SCAN or r²SCAN+rVV10, with the self-interaction taken out, most that we examined had over two thirds of their orbital on seven atoms. Whatever that state's energy, the charges 0 and −2 cross 0.54 eV above the valence-band top and 2.14 eV below the conduction-band bottom.", "At a charge of −2, its 6 nearest O (at first 2.02 Å away) move about 0.05 Å outwards. At a charge of +2, one O atom nearby moves 1.7 Å, and then has 2 O at 1.44 to 1.48 Å.", "At a charge of 0 it or the atoms near it can rearrange, but the best such structure that was found misses being stable by 0.17 eV where it comes nearest: one O atom nearby moves 1.2 Å, and then has 1 O at 1.45 Å.", "The following capture's numbers are only for information, and aren't settled, since the energy of one of its two charges isn't. At a charge of +2 the defect can capture an electron from the conduction-band bottom, which frees 1.96 eV. The atoms then rearrange, by 15.1 amu^½ Å in mass-weighted distance, and give 0.97 eV to phonons, so the emission peaks at 0.99 eV. Of that relaxation, 0.17 eV is the correction for the cell's size, mostly for the ions' polarisation beyond it. The motion and its forces are only those within the cell. An atom moves by 1.5 Å or more, so that distance is too long if a like site lies nearer. By the forces that set off that motion, the phonons' mean energy is 38 meV, and so the Huang–Rhys factor is 26. That makes the band 0.45 eV wide at half its height in the cold, and 0.57 eV at 300 K. The two states' parabolas cross 0.25 eV up, which is the classical barrier to capture without light. Any error in HSE06's gap passes into these energies. This capture is at the level (+2/+1), 0.71 eV above the valence-band top and 1.96 eV below the conduction-band bottom. That isn't among the levels above, since the state at a charge of +1 misses being stable by 0.09 eV where it comes nearest. In that state, with one unpaired electron and 69% of the atoms' spin on three O, one O atom nearby moves 1.3 Å, and then has 1 O at 1.37 Å.", "These further numbers aren't settled. A state at a charge of −1 isn't counted, since a carrier might trap itself more deeply. If it is counted, then by r²SCAN's own states, at +2, +1, 0, −1 and −2, (−1/−2) lies 0.26 eV inside the valence band, and (+2/−2) lies 0.62 eV above the valence-band top. At a charge of −1 the search for a trapped hole found one that is bound by 0.53 eV, but only 24% of it lies on its leading atom. The distortion that traps the hole costs 0.48 eV, so that its light would peak at 1.66 eV.", "Whether a charge more positive than −1 is stable isn't known, since that turns on an energy that this method can't give.", "These numbers aren't settled, and are only for information. The charges that came out stable are +2 and −2. With the Fermi level at the valence-band top, the formation energy came out at 2.98 eV at a charge of +1, 3.69 eV at 0 and 4.56 eV or less at −1. A bound isn't a run's energy, but that of the next charge with a weakly bound carrier added. Counted from the valence-band top, the runs put the level (+2/−2) at 0.62 eV.", "O₂ is taken as no richer than at 1000 K and 1 bar, and all else is at 0 K. With the Fermi level less than 0.29 eV below the conduction-band bottom its energy is below zero, so it would form until it had pushed the Fermi level back."], "on_the_method": {"known_error": "This sort of defect wasn't checked systematically, but donors' levels deeper than 0.1 eV were 0.4 eV from measured ones on average, and anion vacancies' 0.6 eV; formation energies were 0.5 eV off for Schottky and Frenkel pairs, nearly all in halides, and a like calculation of neutral oxygen vacancies was 0.8 eV off."}}, "run_times": {"this_property": ["Our DFT code, r²SCAN single point (10 atoms, 98 k-points): 15 s on 4 vCPUs (Intel Xeon).", "Our DFT code, HSE06 single point with band energies (10 atoms, 98 k-points, bands at 1 k-point): 42 s on 16 vCPUs (Intel Xeon).", "Our DFT code, r²SCAN single point with band energies (10 atoms, 162 k-points, bands at 4 k-points): 8 s on 4 vCPUs (Intel Xeon).", "Our DFT code, r²SCAN DFPT Γ-point phonons, permittivity and Born charges with their ground state (10 atoms, 5×5×5 k-mesh, further k-points of its own for the field's response): 14 s on 16 vCPUs (AMD EPYC).", "pydefect, finite-size charge corrections, 34 runs: 1 to 6 s each on 4 vCPUs, summing to 89 s.", "Its runs, timed or not, include those on the perfect crystal, and any on an element, but not those behind its hull of competing phases."]}}